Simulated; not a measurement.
{"formula": "Ca8As5H", "space_group": "I-4", "property": "refractive index and optical absorption", "method": {"name": "r²SCAN+rVV10 by independent particles, moved to HSE06's gap, without excitons, local fields, phonons or spin–orbit coupling", "program": "dft", "known_error": "In our tests on 54 crystals with direct gaps over 1.2 eV, it missed the refractive index measured below the gap by 3% on average, while Abbe numbers were about a quarter too high, and absorption near the edge was often only half the measured."}, "notes": ["The onsets share the error of HSE06's gap. In our tests on 150 semiconductors to which it gave 1 to 4 eV, HSE06 missed the measured gap by 0.3 eV on average, and was up to about 1 eV too narrow in ionic ones.", "Coordinates of k are in the reciprocal axes of the conventional cell.", "The remaining notes are on the crystal's structure and ground state.", "The gap in r²SCAN+rVV10 is typically 20 to 30% too narrow, by our tests."], "caution": "Some of these results are doubtful; see the notes after them.", "values": {"refractive_index_at_long_wavelengths": 2.79, "electronic_permittivity": 7.77, "refractive_index_at_589_nm": 3.31, "refractive_index_at_589_nm_by_polarisation": {"across c": 3.28, "along c": 3.37}, "birefringence_at_long_wavelengths": 0.048, "birefringence_at_589_nm": 0.085, "abbe_number": null, "onset_of_direct_absorption_at_1_per_μm_eV": 2.26, "onset_above_band_gap_eV": 0.3, "onset_of_direct_absorption_at_10_per_μm_eV": 2.62, "direct_absorption_at_589_nm_per_μm": 0, "efficiency_of_an_ideal_solar_cell_0.5_μm_thick_by_direct_absorption_percent": 14.4}, "structure": {"cell": {"a": 8.807, "c": 8.921}, "sites": [["Ca", "8g", 0.0657, 0.18, 0.3013], ["Ca", "8g", 0.0753, 0.3126, 0.928], ["As", "2a", 0, 0, 0], ["As", "8g", 0.1325, 0.2501, 0.6159], ["H", "2c", 0, 0.5, 0.25]], "relaxed_in": "r²SCAN+rVV10", "starting_structure": "a calculated one from the Alexandria database"}, "ground_state": {"method": "r²SCAN+rVV10", "program": "dft", "energy_above_hull_meV_per_atom": 60, "magnetic_order": "none"}, "notes_on_the_results": {"notes": ["Every transition is moved up by 0.36 eV, which makes the least direct gap 2.26 eV, as in HSE06. The band gap in HSE06 is 1.96 eV, and without phonons nothing is absorbed between the two.", "The transition across r²SCAN+rVV10's least direct gap, at a point near k = (0.28, 0.09, 0.21), is weak: its Kane energy 2|p|²/m is 0.06 eV, as a mean over polarisations (0.08 across c and 0.03 along c). The first transition at that point whose mean Kane energy is 1 eV or more lies 1.05 eV higher.", "The polarisations' onsets lie close together: their spread, from where one reaches 1 per μm to where all do, is 0.03 eV.", "Up to 9 eV, the mean ε₂, smoothed by 0.1 eV, has a peak of 13 at 3.4 eV.", "The mean index rises by 0.6172 from 656 to 486 nm, for an Abbe number of 3.8, which doesn't count, since the crystal absorbs at or near those wavelengths.", "Sunlight (AM1.5G) offers 15.6 mA/cm² above the band gap of 1.96 eV, of which a film 500 nm thick on a mirror, with no reflection at its front, absorbs 9.5 by direct transitions. With only the radiative loss of a perfect absorber with that gap, a film's efficiency would be 14.4%.", "Spin–orbit coupling, which is left out, narrows the band gap by 0.06 eV, and may move the onsets by as much."]}, "run_times": {"this_property": ["HSE06 single point with band energies (14 atoms, 3×3×3 k-mesh, bands at 6 k-points): 44 s on 16 vCPUs (Intel Xeon).", "r²SCAN+rVV10 single point with independent-particle optics (14 atoms, 4×4×4 k-mesh, 182 bands, k·p interpolation between the k-points): 2.3 min on 4 vCPUs (Intel Xeon).", "r²SCAN+rVV10 single point with independent-particle optics (14 atoms, 4×4×4 k-mesh, 1 k-point for the optics, 65 empty bands): 62 s on 4 vCPUs (Intel Xeon).", "Together these used 25 vCPU-minutes."]}}